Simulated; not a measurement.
{"formula": "Tl2SrSe2", "space_group": "R-3m", "property": "effective masses", "method": {"name": "r²SCAN+rVV10 without spin–orbit coupling or phonons, as the bare bands' conductivity masses, averaged over each edge's carriers at 300 K", "program": "The DFT code and BoltzTraP2 26.3.1", "known_error": "Without spin–orbit coupling, masses in compounds of Tl, Pb, Bi, Po or At can be far off, and in our tests on two lead chalcogenides were about four times the measured ones or more."}, "notes": ["A carrier's mass is the harmonic mean over directions.", "The distance to the next band is the least at one k-point, among the states within 0.1 eV of the edge.", "Spin–orbit coupling on its heavy atoms can change the masses markedly.", "Coordinates of k are in the reciprocal axes of the conventional cell.", "The remaining notes are on the crystal's structure and ground state.", "The gap in r²SCAN+rVV10 is typically 20 to 30% too narrow, by our tests.", "With spin–orbit coupling a gap in r²SCAN+rVV10 is usually too narrow, so it needn't be nearer the real one than the gap without."], "caution": "Some of these results are doubtful; see the notes after them.", "values": {"electron_mass_mₑ": 0.47, "electron_masses_by_direction_mₑ": {"in the ab plane": 0.48, "along c": 0.45}, "electron_density_of_states_mass_mₑ": 1.5, "effective_density_of_conduction_states_at_300_K_per_cm3": 4.8e+19, "conduction_bottom_at": "near k = (0.46, 0, 1.05)", "distance_to_the_next_conduction_band_eV": 0.14, "hole_mass_mₑ": 0.37, "hole_masses_by_direction_mₑ": {"in the ab plane": 0.46, "along c": 0.26}, "hole_density_of_states_mass_mₑ": 0.36, "effective_density_of_valence_states_at_300_K_per_cm3": 5.4e+18, "valence_top_at": "Γ", "distance_to_the_next_valence_band_eV": 1.26}, "structure": {"cell": {"a": 4.404, "c": 27.998}, "sites": [["Tl", "6c", 0, 0, 0.2097], ["Sr", "3a", 0, 0, 0], ["Se", "6c", 0, 0, 0.3972]], "relaxed_in": "r²SCAN+rVV10", "starting_structure": "a calculated one from the Alexandria database"}, "ground_state": {"method": "r²SCAN+rVV10", "program": "dft", "energy_above_hull_meV_per_atom": 9, "magnetic_order": "none"}, "notes_on_the_results": {"notes": ["With spin–orbit coupling the conduction bottom is at Γ, so the electrons' masses may differ from these."]}, "run_times": {"this_property": ["r²SCAN+rVV10 single point with band energies, 3 runs (5 atoms, 50 k-points): from 5 s (bands at 1 k-point) to 19 s (bands at 193 k-points) on 4 vCPUs (Intel Xeon), summing to 34 s.", "r²SCAN+rVV10 single point with band energies, 4 runs (5 atoms, 50 k-points): from 7 s (bands at 254 k-points) to 27 s (bands at 273 k-points) on 16 vCPUs (Intel Xeon), summing to 51 s.", "BoltzTraP2, band interpolation and Boltzmann transport (5 atoms, 3 bands, 732 irreducible k-points): 31 s on 4 vCPUs (AMD EPYC).", "Together these used 18 vCPU-minutes."]}}